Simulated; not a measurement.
{"material": "amorphous SiO₂/largely crystalline HfO₂ with an oxide layer of 50% Ba and 50% Tl, at 10.9×10¹⁴ cations/cm²", "family": "thinner and thicker dipole layers between amorphous silica and largely crystalline hafnia", "design": {"dopant": "Tl", "codopant": "Ba", "share": 50, "cations": 12}, "added_cations_1e14_per_cm2": {"Ba": 5.44, "Tl": 5.44}, "method": "Learned potentials made this structure. NEP89 quenched the two films, and PET-MAD relaxed them, and then, with every mass set to 25 u, melted the middle of the stack at 5000 K, held it at 3200 K for 4.5 ps, cooled it to 1400 K in 9 ps and then to 100 K, and relaxed it. r²SCAN at 500 eV (PAW, Γ point, dipole correction) then relaxed it for up to 12 steps, towards 0.12 eV/Å. Atoms tagged 0 stayed where the potentials put them, and those tagged 2 moved as one body. The undoped stacks' and crystalline oxides' values were calculated beforehand in the DFT code, with the same PAW files. A threshold shift is the vacuum step of a blank, which is the same stack with a layer of HfO₂, less this stack's. The blank's layer has as many cations as this one. What HSE06 adds to the blank is taken from a blank with eight. No cell was tested for whether bonds still join the silica to the hafnia.", "check_against_measurements": "At this dose the method failed its check. With La, Al and Y, mean shifts from the blank were 0.37 V off, where predicting no shift gives 0.29, though the three came out in the measured order. From the stack with no layer, which wasn't the check's zero, they were 0.20 V off. The measured values were interpolated or scaled from other doses, and the other elements and quantities are unchecked at this one. No measured shift was compared for Ba. No measured shift was compared for Tl.", "limits": "There is no silicon channel, gate metal or fixed charge, and the layer was put at the interface by hand. The potentials have no explicit long-range electrostatics. PET-MAD's energies favour large dipoles more than r²SCAN's do, so it probably exaggerates differences between layers. The slab's free faces can set its gap. The melt's height is fixed by an assumed volume for each oxide, which the added thickness mostly repeats.", "note": "This is one small glass. Its step scatters from glass to glass by 0.6 to 1.2 V, depending on the layer, so only the mean of many is a prediction. A state's shares are as the DFT code divides it among the atoms, and another division would give other shares.", "zero_of_the_shifts": "The blank only adds HfO₂ to HfO₂, which should shift nothing, yet its vacuum step lies 0.41 ± 0.05 V from that of the stack with no layer, for an unknown cause. So the zero of these shifts is unsure by about that much, and those from the blank were mostly more negative than the measured ones.", "threshold_shift_of_all_cells_V": {"mean": -1.543, "standard_error": 0.081, "cells": 124, "mean_from_the_stack_with_no_layer": -1.138}, "r2SCAN": {"vacuum_step_hafnia_less_silica_eV": -1.079, "slab_gap_eV": 2.739, "highest_filled_state_shares": {"O": 0.63, "Si": 0.01, "Hf": 0.01, "Ba": 0.03, "Tl": 0.32}, "lowest_empty_state_shares": {"O": 0.29, "Si": 0.01, "Hf": 0.02, "Ba": 0.09, "Tl": 0.59}, "threshold_shift_V": -0.32, "largest_force_left_eV_per_angstrom": 0.077, "dopants": {"Ba": {"effective_coordination_number": 5.2, "oxygen_bond_angstrom": 2.69, "share_of_its_oxygens_on_Si": 0.64, "share_of_its_oxygens_on_Hf": 0.28}, "Tl": {"effective_coordination_number": 3.23, "oxygen_bond_angstrom": 2.577, "share_of_its_oxygens_on_Si": 0.1, "share_of_its_oxygens_on_Hf": 0.8}}, "Si_O_Si_bridges": 48, "oxygens_on_one_Si": 3, "O_O_bonds": 0}, "structure_from_the_learned_potentials": {"cell_angstrom": [10.5, 10.5, 31.0], "elements": "O Si O O O Si Si Si Si O O Si O O Si O O Si O O O Si O O O O O Si Si Si O O O O O Si O Si O Si O O O Si Si O O O Si Si O O Si O Si O O O O O O Si O O Si O O O O O O Si Hf O O Hf O Hf O Hf O O Hf O Hf O O O O O Hf Hf Hf O O Hf O O O Hf O Hf O Hf O O O O Hf Hf Hf Hf O Hf O O O Hf O O O O O Hf O Hf O O O O Hf O O O O Hf O O O O O Hf O O Ba Tl O Tl O Ba O O Ba Tl Tl O O Tl Tl Ba O O Ba Ba O", "tags": "000101101000011110101101111000110100010111000001100111101000011001010111222211211122221111112221221122221111221112222112212122111112211121222211111111111111111111111", "positions_angstrom": [[9.705, 2.914, 5.361], [5.353, 4.503, 6.772], [2.316, 9.972, 5.886], [4.762, 4.796, 10.755], [0.91, 6.389, 7.701], [9.394, 5.674, 13.071], [5.497, 9.784, 11.476], [0.956, 6.766, 6.102], [1.577, 6.923, 11.752], [6.154, 0.969, 7.967], [7.594, 1.298, 5.799], [10.492, 2.656, 8.511], [0.578, 3.699, 7.416], [8.288, 8.279, 10.457], [4.268, 1.899, 11.747], [1.46, 7.147, 10.155], [2.214, 10.042, 10.297], [9.18, 1.547, 6.137], [5.578, 9.829, 9.864], [6.654, 5.392, 6.392], [8.193, 6.83, 12.818], [2.517, 9.856, 11.917], [1.204, 1.643, 8.889], [1.0, 0.013, 12.603], [9.576, 5.162, 14.556], [5.678, 0.777, 12.054], [7.1, 3.863, 10.744], [7.882, 5.614, 7.398], [3.874, 9.891, 6.422], [2.011, 6.292, 8.887], [9.105, 4.355, 12.115], [6.485, 6.356, 10.076], [5.508, 2.968, 6.255], [2.675, 5.672, 11.953], [10.183, 0.298, 5.788], [0.75, 9.684, 6.351], [4.953, 0.424, 5.719], [7.946, 6.942, 9.649], [9.308, 1.839, 7.736], [3.19, 4.515, 10.82], [10.18, 10.422, 10.299], [2.89, 3.042, 11.332], [0.666, 5.363, 5.279], [6.073, 1.426, 6.402], [3.725, 6.947, 6.584], [9.153, 5.271, 6.553], [5.13, 4.514, 8.393], [2.316, 4.819, 9.49], [8.68, 4.311, 10.446], [10.303, 4.247, 6.094], [4.221, 5.457, 6.127], [9.842, 3.322, 9.853], [1.008, 0.059, 9.342], [9.259, 9.248, 12.637], [6.096, 4.754, 9.713], [3.804, 10.355, 7.986], [9.293, 1.351, 12.385], [2.442, 7.147, 5.648], [4.506, 8.368, 6.347], [0.769, 9.697, 7.984], [0.193, 8.203, 5.885], [8.118, 8.292, 12.063], [6.595, 8.818, 12.281], [7.91, 7.113, 8.048], [4.909, 0.551, 8.936], [1.949, 8.307, 12.452], [7.689, 4.542, 8.619], [4.453, 1.664, 10.034], [3.37, 6.848, 8.181], [4.095, 9.097, 11.916], [9.079, 5.887, 10.165], [10.02, 0.025, 11.914], [0.896, 6.553, 25.282], [0.888, 2.551, 23.714], [0.896, 5.076, 23.899], [4.394, 1.299, 25.295], [6.908, 1.998, 17.793], [7.928, 3.187, 21.437], [2.646, 5.403, 25.715], [0.72, 2.491, 21.501], [2.378, 8.956, 21.987], [10.237, 7.987, 19.854], [6.144, 3.963, 24.188], [6.146, 0.151, 25.721], [0.893, 1.296, 25.294], [7.892, 10.33, 23.9], [8.116, 10.014, 19.751], [1.189, 0.716, 20.603], [8.149, 4.316, 19.803], [9.67, 9.109, 17.579], [7.998, 0.412, 17.468], [2.887, 9.921, 20.38], [7.895, 6.552, 25.285], [4.391, 7.8, 23.707], [0.894, 10.331, 23.893], [10.235, 10.184, 19.519], [2.643, 2.593, 25.669], [7.89, 2.553, 23.709], [3.984, 1.021, 20.729], [0.714, 7.622, 17.949], [6.147, 7.842, 25.662], [7.894, 1.301, 25.293], [4.395, 10.328, 23.906], [2.644, 3.961, 24.193], [9.672, 9.362, 22.033], [1.599, 9.343, 18.855], [6.406, 9.264, 21.744], [8.406, 0.667, 15.597], [6.144, 9.214, 24.19], [9.643, 9.217, 24.179], [2.416, 4.856, 19.846], [0.572, 7.569, 21.684], [4.366, 8.818, 19.602], [4.395, 6.547, 25.29], [2.638, 7.845, 25.66], [9.637, 2.597, 25.671], [7.89, 7.802, 23.7], [4.557, 2.714, 21.494], [0.924, 3.572, 19.796], [9.645, 5.408, 25.713], [4.394, 5.076, 23.9], [1.969, 5.887, 18.188], [9.645, 7.848, 25.65], [6.323, 8.854, 19.658], [4.391, 2.549, 23.71], [2.643, 9.214, 24.185], [1.291, 7.916, 16.11], [9.291, 1.533, 21.096], [9.743, 3.743, 22.14], [6.62, 1.608, 21.325], [8.826, 6.226, 19.841], [9.646, 0.153, 25.71], [6.145, 5.401, 25.713], [7.102, 7.08, 19.474], [9.841, 1.11, 18.194], [7.947, 0.061, 21.705], [2.64, 0.151, 25.714], [6.13, 3.989, 22.073], [7.894, 5.08, 23.897], [0.897, 7.802, 23.696], [6.141, 2.594, 25.664], [9.642, 3.965, 24.194], [9.58, 6.307, 21.652], [1.456, 2.706, 15.321], [0.32, 10.316, 15.45], [3.831, 8.658, 15.808], [3.178, 0.832, 12.448], [4.693, 1.005, 17.976], [4.117, 6.628, 14.963], [1.936, 5.593, 15.282], [2.002, 6.312, 21.072], [9.71, 6.138, 18.017], [0.823, 2.828, 12.825], [6.125, 4.292, 18.079], [7.983, 7.422, 16.474], [4.218, 3.888, 19.853], [0.29, 6.348, 12.541], [4.755, 6.643, 21.595], [3.703, 2.066, 15.035], [10.138, 3.502, 17.368], [4.834, 2.936, 12.896], [2.62, 3.467, 21.95], [5.239, 6.413, 12.847], [7.274, 2.183, 13.58], [6.483, 9.546, 17.756]]}, "structure_after_r2SCAN": {"cell_angstrom": [10.5, 10.5, 31.0], "elements": "O Si O O O Si Si Si Si O O Si O O Si O O Si O O O Si O O O O O Si Si Si O O O O O Si O Si O Si O O O Si Si O O O Si Si O O Si O Si O O O O O O Si O O Si O O O O O O Si Hf O O Hf O Hf O Hf O O Hf O Hf O O O O O Hf Hf Hf O O Hf O O O Hf O Hf O Hf O O O O Hf Hf Hf Hf O Hf O O O Hf O O O O O Hf O Hf O O O O Hf O O O O Hf O O O O O Hf O O Ba Tl O Tl O Ba O O Ba Tl Tl O O Tl Tl Ba O O Ba Ba O", "tags": "000101101000011110101101111000110100010111000001100111101000011001010111222211211122221111112221221122221111221112222112212122111112211121222211111111111111111111111", "positions_angstrom": [[9.705, 2.914, 5.361], [5.353, 4.503, 6.772], [2.316, 9.972, 5.886], [4.697, 4.885, 10.759], [0.91, 6.389, 7.701], [9.282, 5.689, 12.997], [5.457, 9.841, 11.491], [0.956, 6.766, 6.102], [1.506, 6.925, 11.739], [6.154, 0.969, 7.967], [7.594, 1.298, 5.799], [10.492, 2.656, 8.511], [0.578, 3.699, 7.416], [8.222, 8.336, 10.43], [4.206, 1.93, 11.697], [1.432, 7.145, 10.141], [2.207, 10.03, 10.278], [9.18, 1.547, 6.137], [5.556, 9.841, 9.879], [6.654, 5.392, 6.392], [8.114, 6.865, 12.744], [2.477, 9.867, 11.906], [1.204, 1.643, 8.889], [0.969, 0.007, 12.569], [9.371, 5.146, 14.479], [5.615, 0.841, 12.035], [7.03, 3.868, 10.705], [7.882, 5.614, 7.398], [3.874, 9.891, 6.422], [2.011, 6.292, 8.887], [9.011, 4.386, 12.027], [6.456, 6.384, 10.057], [5.508, 2.968, 6.255], [2.574, 5.645, 11.961], [10.183, 0.298, 5.788], [0.75, 9.684, 6.351], [4.953, 0.424, 5.719], [7.919, 6.984, 9.643], [9.308, 1.839, 7.736], [3.142, 4.53, 10.819], [10.162, 10.423, 10.27], [2.844, 3.037, 11.25], [0.666, 5.363, 5.279], [6.073, 1.426, 6.402], [3.725, 6.947, 6.584], [9.153, 5.271, 6.553], [5.13, 4.514, 8.393], [2.293, 4.819, 9.473], [8.606, 4.34, 10.329], [10.303, 4.247, 6.094], [4.221, 5.457, 6.127], [9.819, 3.346, 9.826], [1.002, 0.057, 9.336], [9.231, 9.268, 12.608], [6.02, 4.792, 9.738], [3.804, 10.355, 7.986], [9.271, 1.37, 12.337], [2.442, 7.147, 5.648], [4.506, 8.368, 6.347], [0.769, 9.697, 7.984], [0.193, 8.203, 5.885], [8.068, 8.346, 12.035], [6.56, 8.889, 12.286], [7.91, 7.113, 8.048], [4.909, 0.551, 8.936], [1.931, 8.295, 12.426], [7.689, 4.542, 8.619], [4.433, 1.687, 9.993], [3.37, 6.848, 8.181], [4.066, 9.14, 11.943], [9.051, 5.927, 10.137], [9.992, 0.042, 11.882], [0.453, 6.796, 24.869], [0.445, 2.794, 23.301], [0.453, 5.319, 23.485], [3.951, 1.542, 24.882], [6.612, 2.319, 17.354], [7.487, 3.43, 21.023], [2.203, 5.646, 25.302], [0.266, 2.708, 21.103], [1.954, 9.171, 21.575], [9.835, 8.198, 19.481], [5.7, 4.205, 23.775], [5.703, 0.394, 25.308], [0.449, 1.539, 24.881], [7.449, 10.573, 23.487], [7.689, 10.257, 19.339], [0.759, 0.926, 20.228], [7.673, 4.574, 19.401], [9.264, 9.26, 17.203], [7.624, 0.676, 17.103], [2.46, 10.146, 19.986], [7.452, 6.795, 24.872], [3.948, 8.043, 23.294], [0.451, 10.574, 23.48], [9.826, 10.38, 19.159], [2.2, 2.836, 25.256], [7.446, 2.795, 23.296], [3.552, 1.229, 20.39], [0.335, 7.792, 17.6], [5.704, 8.085, 25.249], [7.45, 1.544, 24.88], [3.952, 10.57, 23.493], [2.201, 4.204, 23.78], [9.225, 9.609, 21.62], [1.185, 9.565, 18.453], [5.969, 9.501, 21.308], [8.13, 0.855, 15.262], [5.701, 9.457, 23.777], [9.2, 9.46, 23.766], [1.996, 5.017, 19.506], [0.139, 7.751, 21.297], [3.94, 9.035, 19.209], [3.952, 6.79, 24.877], [2.195, 8.088, 25.247], [9.194, 2.84, 25.258], [7.447, 8.045, 23.287], [4.141, 2.934, 21.104], [0.485, 3.77, 19.406], [9.202, 5.65, 25.299], [3.95, 5.319, 23.486], [1.582, 6.045, 17.84], [9.202, 8.091, 25.237], [5.896, 9.094, 19.222], [3.948, 2.791, 23.296], [2.2, 9.456, 23.772], [0.99, 8.078, 15.81], [8.85, 1.771, 20.708], [9.298, 3.977, 21.727], [6.169, 1.854, 20.895], [8.398, 6.46, 19.437], [9.202, 0.396, 25.297], [5.701, 5.644, 25.3], [6.688, 7.334, 19.008], [9.478, 1.295, 17.814], [7.503, 0.297, 21.294], [2.196, 0.393, 25.3], [5.697, 4.23, 21.668], [7.451, 5.322, 23.484], [0.453, 8.044, 23.283], [5.698, 2.836, 25.251], [9.199, 4.207, 23.781], [9.139, 6.518, 21.256], [1.246, 2.893, 15.132], [0.084, 10.546, 15.311], [3.57, 8.951, 15.628], [3.119, 0.866, 12.403], [4.378, 1.375, 17.725], [4.022, 6.898, 14.915], [1.876, 5.772, 15.14], [1.575, 6.511, 20.695], [9.314, 6.34, 17.656], [0.726, 2.926, 12.677], [5.701, 4.608, 17.688], [7.596, 7.736, 16.144], [3.804, 4.072, 19.441], [0.209, 6.358, 12.528], [4.296, 6.914, 21.176], [3.49, 2.143, 14.862], [9.797, 3.752, 16.929], [4.747, 3.008, 12.817], [2.183, 3.719, 21.532], [5.13, 6.592, 12.831], [7.216, 2.414, 13.389], [6.052, 9.85, 17.349]]}, "run_times": ["melt and quench of 2 cells with the learned potential PET-MAD, 64 runs (165 atoms): 3,746 to 5,618 s each on 4 vCPUs (AMD EPYC).", "r²SCAN relaxation, 124 runs (165 atoms): 135 to 843 s each on 16 vCPUs (AMD EPYC, Intel Xeon).", "HSE06 single point, 4 runs (165 atoms): 507 to 550 s each on 16 vCPUs (AMD EPYC)."]}